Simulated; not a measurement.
{"formula": "Ca2Cu2Al3", "space_group": "C2/m", "property": "surface energy and work function", "of": {"face": "(0 0 1)", "termination": "half a plane of Al, with Cu at 1.25 Å beneath it as cut"}, "method": {"name": "r²SCAN on a slab", "program": "dft", "known_error": "In our r²SCAN tests, work functions were 0.2 eV too low on average and up to 0.7 (37 faces of 16 crystals), and five elements' mean surface energies within 21% of measurement; compounds' are untested."}, "notes": ["The surface stress is rough: in our test on one face of a metal, it went from 0.8 to 1.9 N/m with the mesh and the thickness.", "The cut leaves half of one plane on each side, and a face that ends in a whole plane can have very different values.", "The cut breaks 13.5 Ca–Al (3.34 to 3.43 Å), 9.0 Ca–Ca (3.59 Å), 9.0 Ca–Cu (3.18 Å), 9.0 Cu–Al (2.49 Å), 4.5 Al–Al (2.70 Å) and 4.5 Cu–Cu (2.78 Å) bonds per nm², for the two new faces together.", "The slab is bare and stoichiometric. A learned potential (PET-OMat) chose its cut and starting positions, from which r²SCAN relaxed it. A reconstruction may have been missed, and no other thickness was tried."], "structure": {"cell": {"a": 10.71, "b": 4.137, "c": 7.231, "beta": 121.03}, "sites": [["Ca", "4i", 0.3623, 0, 0.2297], ["Cu", "4i", 0.3735, 0, 0.7982], ["Al", "2a", 0, 0, 0], ["Al", "4i", 0.1491, 0, 0.4351]], "relaxed_in": "r²SCAN", "starting_structure": "a calculated one from the Alexandria database", "slab": {"atoms": 42, "thickness_A": 18.6, "surface_cell": {"a": 5.74, "b": 8.2, "gamma": 109.7}}}, "values": {"surface_energy_J_per_m2": 1.05, "work_function_eV": 3.75, "tensile_surface_stress_averaged_over_directions_N_per_m": 0.8, "outer_atoms_move_out_from_slab_middle_A": {"Al": -0.16}}, "ground_state": {"method": "r²SCAN", "program": "dft", "energy_above_hull_meV_per_atom": 16, "magnetic_order": "none"}, "notes_on_the_results": {"notes": ["Another cut of this face gives 1.17 J/m², as the mean of its two sides."]}, "run_times": {"this_property": ["The learned potential PET-OMat, first guess at the structure, which DFT may not use (7 atoms): 9 s on 4 vCPUs (Intel Xeon).", "The learned potential PET-OMat, screening and relaxations of candidate slabs, 3 runs (at most 112 atoms): from 48 s (1 face) to 3.2 min (14 faces) on 16 vCPUs (AMD EPYC), summing to 4.8 min.", "r²SCAN relaxation in a fixed cell, 6 runs (cell with vacuum): from 20 s (21 atoms, 81 k-points, 4 steps) to 2.7 min (42 atoms, 27 k-points, 5 steps) on 16 vCPUs, summing to 6.5 min.", "r²SCAN single point, 11 runs: from 23 s (7 atoms, 2,156 k-points) to 86 s (21 atoms, 196 k-points, cell with vacuum) on 16 vCPUs, summing to 9.2 min.", "Together these used 5.4 vCPU-hours.", "These runs were for 6 cuts of its faces together."]}}